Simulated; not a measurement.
{"formula": "C18H20Cd2N10O12", "space_group": "P-1", "property": "Bader charges", "method": {"name": "r²SCAN+rVV10, with Bader's analysis of the density", "program": "our DFT code", "known_error": "In our tests on over 100 crystals, our DFT code's and VASP's mean charges of an element differed by 0.01 e in the median, and by about 0.3 e at most, in perchlorates, where our DFT code's match a calculation with all the electrons."}, "notes": ["Sites are numbered by element in the order of the structure's list, and are given only where an element's atoms differ by 0.05 e or more.", "A Bader charge is not an oxidation state: in a salt it's usually smaller, and in an alloy it also counts how the atoms share the space.", "Our own script averages the atoms' charges, and gives any maximum of the density on a bond between two like atoms of a non-metal or metalloid to those atoms.", "The remaining notes are on the crystal's structure and ground state.", "The gap in r²SCAN+rVV10 is typically 20 to 30% too narrow, by our tests."], "caution": "The crystal's structure or ground state is in some doubt; see the notes after the results.", "structure": {"cell": {"a": 6.894, "b": 8.37, "c": 10.629, "alpha": 81.96, "beta": 86.19, "gamma": 73.56}, "sites": [["Cd", "1a", 0, 0, 0], ["Cd", "1b", 0, 0, 0.5], ["C", "2i", 0.0849, 0.3119, 0.1332], ["C", "2i", 0.1994, 0.3122, 0.4489], ["C", "2i", 0.2807, 0.9155, 0.7603], ["C", "2i", 0.2915, 0.2417, 0.9806], ["C", "2i", 0.3445, 0.3933, 0.402], ["C", "2i", 0.3837, 0.0749, 0.3635], ["C", "2i", 0.4078, 0.8926, 0.3501], ["C", "2i", 0.4255, 0.4935, 0.9523], ["C", "2i", 0.472, 0.8425, 0.6844], ["O", "2i", 0.117, 0.959, 0.7031], ["O", "2i", 0.1566, 0.7709, 0.1506], ["O", "2i", 0.2034, 0.5057, 0.6695], ["O", "2i", 0.2693, 0.8279, 0.3971], ["O", "2i", 0.2975, 0.9099, 0.8777], ["O", "2i", 0.4339, 0.1797, 0.7054], ["N", "2i", 0.1548, 0.1894, 0.057], ["N", "2i", 0.1701, 0.4358, 0.108], ["N", "2i", 0.2212, 0.1554, 0.4288], ["N", "2i", 0.3013, 0.3885, 0.0102], ["N", "2i", 0.4938, 0.6842, 0.6635], ["H", "2i", 0.0285, 0.688, 0.7921], ["H", "2i", 0.0678, 0.3721, 0.5035], ["H", "2i", 0.1534, 0.7931, 0.2381], ["H", "2i", 0.1359, 0.6598, 0.1513], ["H", "2i", 0.2892, 0.3902, 0.6843], ["H", "2i", 0.298, 0.5735, 0.6699], ["H", "2i", 0.331, 0.5213, 0.4186], ["H", "2i", 0.3282, 0.618, 0.9203], ["H", "2i", 0.3794, 0.1794, 0.9045], ["H", "2i", 0.495, 0.5641, 0.129]], "relaxed_in": "r²SCAN+rVV10", "starting_structure": "a measured one from the Crystallography Open Database"}, "values": {"mean_charges_e": {"Cd": 1.39, "C": 0.93, "O": -1.25, "N": -1.12, "H": 0.33}, "charges_of_unlike_sites_e": {"C1": 1.06, "C2": 0.6, "C3": 1.81, "C4": 1.09, "C5": 0.59, "C6": 0.54, "C7": 1.78, "C8": 0.37, "C9": 0.56, "N1": -1.31, "N2": -0.77, "N3": -1.32, "N4": -0.91, "N5": -1.28, "H1": 0.17, "H2": 0.12, "H3": 0.62, "H4": 0.63, "H5": 0.62, "H6": 0.6, "H7": 0.14, "H8": 0.09, "H9": 0.22, "H10": 0.1}, "mean_basin_volumes_Å3": {"Cd": 15.3, "C": 7.4, "O": 17.1, "N": 13.0, "H": 3.9}}, "ground_state": {"method": "r²SCAN+rVV10", "program": "our DFT code", "energy_above_hull_meV_per_atom": 197, "magnetic_order": "none"}, "notes_on_the_results": {"notes": ["The remaining notes are on the crystal's structure and ground state.", "Its volume ends 5% smaller than in the measured structure from which it began."]}, "run_times": {"this_property": ["Our DFT code, r²SCAN+rVV10 single point with Bader charges (62 atoms, 72 k-points): 50 s on 16 vCPUs (AMD EPYC)."]}}